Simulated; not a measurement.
{"formula": "RbMnF4·H2O", "space_group": "C2/c", "property": "Bader charges", "method": {"name": "r²SCAN+U (U = 1.7 eV on Mn), with Bader's analysis of the density", "program": "our DFT code", "known_error": "In our tests on over 100 crystals, our DFT code's and VASP's mean charges of an element differed by 0.01 e in the median, and by about 0.3 e at most, in perchlorates, where our DFT code's match a calculation with all the electrons."}, "notes": ["Sites are numbered by element in the order of the structure's list, and are given only where an element's atoms differ by 0.05 e or more.", "A Bader charge is not an oxidation state: in a salt it's usually smaller, and in an alloy it also counts how the atoms share the space.", "Our own script averages the atoms' charges, and gives any maximum of the density on a bond between two like atoms of a non-metal or metalloid to those atoms.", "The remaining notes are on the crystal's structure and ground state.", "In our tests on five chlorides and bromides, the gap in r²SCAN with a U was up to 1.5 eV too narrow. We have tested no fluoride, whose gap may be several eV too narrow.", "r²SCAN+U can choose the wrong magnetic order, or give one to a crystal that really has none."], "values": {"mean_charges_e": {"Rb": 0.92, "Mn": 2.03, "O": -1.24, "H": 0.64, "F": -0.75}, "charges_of_unlike_sites_e": {"F1": -0.75, "F2": -0.74, "F3": -0.78, "F4": -0.72}, "mean_basin_volumes_Å3": {"Rb": 25.3, "Mn": 7.7, "O": 17.7, "H": 1.7, "F": 15.0}}, "structure": {"cell": {"a": 13.771, "b": 6.502, "c": 10.484, "beta": 103.27}, "sites": [["Rb", "8f", 0.0787, 0.2409, 0.4355], ["Mn", "4c", 0.25, 0.25, 0], ["Mn", "4e", 0, 0.7459, 0.25], ["O", "8f", 0.2365, 0.3232, 0.198], ["H", "8f", 0.1819, 0.4174, 0.2008], ["H", "8f", 0.2039, 0.1127, 0.7486], ["F", "8f", 0.0701, 0.4578, 0.6853], ["F", "8f", 0.073, 0.0518, 0.6899], ["F", "8f", 0.1046, 0.2457, 0.9383], ["F", "8f", 0.2503, 0.0216, 0.5381]], "relaxed_in": "r²SCAN+U (U = 1.7 eV on Mn)", "starting_structure": "a calculated one from the Materials Project"}, "ground_state": {"method": "r²SCAN+U", "program": "our DFT code", "energy_above_hull_meV_per_atom": 0, "magnetic_order": "ferrimagnetic"}, "notes_on_the_results": {"notes": ["The remaining notes are on the crystal's structure and ground state.", "Its opposed Mn moments are equal, as in an antiferromagnet, and it counts as ferrimagnetic only because no symmetry relates their sites."]}, "run_times": {"this_property": ["Our DFT code, r²SCAN+U single point with Bader charges (36 atoms, 108 k-points, spin-polarised): 65 s on 16 vCPUs (AMD EPYC)."]}}